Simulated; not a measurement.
{"formula": "Ca2LuNbO6", "space_group": "P2_1/c", "property": "dielectric response", "method": {"name": "r²SCAN perturbation theory, at 0 K", "program": "dft", "known_error": "In our tests against measurements, in r²SCAN, electronic permittivities under 5, in transition metals' compounds, were typically 10% off (4 crystals), and static ones from 20 to 40 were 16% off (20, mostly measured at room temperature)."}, "notes": ["The indices and the reflectance, at normal incidence, hold well below the gap and above the vibrations, and the polarisability is by Clausius and Mossotti's relation. A single permittivity is a mean over directions, and the single index and the reflectance follow from the mean electronic permittivity. The principal indices are listed lowest first, and the birefringence is their spread.", "Tensors have x along a and y in the plane of a and b, and a Born tensor is that of the atom at its site's listed position, with a row for each direction of the field. An element's sites are numbered in the structure's order.", "The listed frequencies are harmonic, at Γ and transverse, with each degenerate set given once. Stability away from Γ wasn't calculated.", "The remaining notes are on the crystal's structure and ground state.", "In a wide-gap oxide of Ti, V, Nb, Ta, Mo or W, the gap in r²SCAN is typically 0 to 15% below the measured edge of absorption, by our tests."], "caution": "The crystal's structure or ground state is in some doubt; see the notes after the results.", "structure": {"cell": {"a": 5.552, "b": 5.766, "c": 9.719, "beta": 124.76}, "sites": [["Ca", "4e", 0.2623, 0.054, 0.7477], ["Lu", "2a", 0, 0, 0], ["Nb", "2d", 0.5, 0, 0.5], ["O", "4e", 0.1546, 0.0432, 0.2634], ["O", "4e", 0.2637, 0.6876, 0.0538], ["O", "4e", 0.3785, 0.213, 0.0617]], "relaxed_in": "r²SCAN", "starting_structure": "a calculated one from the Open Quantum Materials Database"}, "values": {"static_permittivity": 34.5, "electronic_permittivity": 4.37, "ionic_permittivity": 30.1, "refractive_index": 2.09, "principal_refractive_indices": [2.074, 2.095, 2.101], "birefringence": 0.027, "reflectance_below_the_gap": 0.124, "electronic_polarisability_Å3_per_formula_unit": 16.1, "static_permittivity_tensor": [[28.0, 0, 3.0], [0, 27.6, 0], [3.0, 0, 47.7]], "electronic_permittivity_tensor": [[4.37, 0, -0.04], [0, 4.41, 0], [-0.04, 0, 4.32]], "born_charges_e": [{"site": "Ca", "mean": 2.43, "tensor": [[2.48, -0.12, -0.1], [-0.19, 2.44, 0.04], [0.05, 0.15, 2.36]]}, {"site": "Lu", "mean": 4.4, "tensor": [[4.33, -0.43, 0.6], [0.32, 4.53, 0.08], [-0.49, 0.27, 4.34]]}, {"site": "Nb", "mean": 6.81, "tensor": [[6.83, -0.39, -0.51], [0.12, 6.86, -0.09], [0.24, -0.2, 6.75]]}, {"site": "O1", "mean": -2.67, "tensor": [[-2.04, -0.02, -0.4], [-0.13, -1.75, 0.18], [-0.4, 0.19, -4.23]]}, {"site": "O2", "mean": -2.67, "tensor": [[-3.3, 1.22, 0.25], [1.24, -2.91, -0.11], [0.26, -0.07, -1.82]]}, {"site": "O3", "mean": -2.68, "tensor": [[-2.73, -1.2, 0.2], [-1.24, -3.47, 0.4], [0.21, 0.39, -1.85]]}], "infrared_active_frequencies_cm-1": [84, 87, 108, 113, 120, 129, 160, 168, 175, 175, 180, 184, 191, 232, 251, 251, 280, 282, 292, 313, 324, 328, 343, 363, 401, 410, 448, 487, 499, 508, 512, 533, 536], "permittivity_that_each_adds": [6.04, 0.07, 0.37, 0.69, 3.7, 0.75, 0.0, 1.95, 2.35, 2.55, 0.0, 2.34, 0.0, 0.82, 0.04, 0.28, 1.2, 0.15, 0.23, 1.13, 0.0, 1.69, 1.47, 0.38, 0.11, 0.01, 0.01, 0.15, 0.62, 0.47, 0.08, 0.45, 0.01], "other_optical_frequencies_cm-1": [140, 155, 165, 189, 195, 216, 223, 249, 261, 271, 324, 325, 375, 390, 437, 439, 445, 475, 549, 562, 568, 692, 769, 777], "highest_polar_longitudinal_frequency_cm-1": 726}, "ground_state": {"method": "r²SCAN", "program": "dft", "energy_above_hull_meV_per_atom": 0, "magnetic_order": "none"}, "notes_on_the_results": {"notes": ["Of the 30.1 that the ions add to the mean permittivity, 6.04 comes from the vibration at 84 cm⁻¹ (kinetic energy 45% Lu, 37% O and 10% Ca), 3.70 from that at 120 cm⁻¹ (38% Lu, 32% O and 27% Ca) and 2.55 from that at 175 cm⁻¹ (50% Lu, 25% O, 14% Ca and 12% Nb). The polar vibrations' mean frequency, weighted by what each adds and taken over inverse squares, is 136 cm⁻¹.", "The lowest optical vibration's kinetic energy is 45% Lu, 37% O and 10% Ca, and the highest one's 100% O.", "The structure's symmetry forbids piezoelectricity.", "The remaining notes are on the crystal's structure and ground state.", "Learned potentials relaxed some other structures of this formula and put them higher, and DFT didn't calculate them, so one may still be lower."]}, "run_times": {"this_property": ["r²SCAN DFPT Γ-point phonons, permittivity and Born charges with their ground state (20 atoms, 36 k-points, further k-points of its own for the field's response): 49 s on 16 vCPUs (AMD EPYC)."]}}